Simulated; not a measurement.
{"formula": "C22H28Cl6O2Sn2", "space_group": "P-1", "property": "electric field gradients and quadrupole couplings", "method": {"name": "r²SCAN+rVV10", "program": "dft", "known_error": "In our tests on 74 crystals, 83 quadrupole couplings of various elements lay typically 10% from the measured ones, and within 25% four times in five, though small ones can be far off."}, "notes": ["The gradients are for atoms at rest. Vzz is the tensor's principal value of largest size. A coupling is the size of eQVzz/h, for the isotope's tabulated quadrupole moment Q (Stone, IAEA, INDC(NDS)-0833, 2021). A site's number counts its element's sites in the structure's order.", "Spin–orbit coupling is left out, which can move the gradients at and beside Sn. In our tests it moved some heavy elements' by next to nothing, and Bi's in Bi₂Se₃ by over half.", "Our tests had no ²H. Where water or a CH₃, NH₃ or NH₄ group turns, a measured coupling is an average, and can be far smaller.", "The remaining notes are on the crystal's structure and ground state.", "In a crystal of molecules, the gap in r²SCAN+rVV10 was typically 35 to 45% narrower than by G₀W₀ in our tests."], "caution": "Some of these results are doubtful; see the notes after them.", "values": {"sites": {"Sn": {"Vzz_1e21_V_per_m2": -24.1, "asymmetry": 0.27}, "H1": {"Vzz_1e21_V_per_m2": 2.85, "asymmetry": 0.07, "isotope": "2H", "quadrupole_coupling_size_MHz": 0.197, "highest_NQR_line_MHz": 0.151}, "H2": {"Vzz_1e21_V_per_m2": 2.68, "asymmetry": 0.08, "isotope": "2H", "quadrupole_coupling_size_MHz": 0.185, "highest_NQR_line_MHz": 0.143}, "H3": {"Vzz_1e21_V_per_m2": 2.94, "asymmetry": 0.08, "isotope": "2H", "quadrupole_coupling_size_MHz": 0.203, "highest_NQR_line_MHz": 0.156}, "H4": {"Vzz_1e21_V_per_m2": 2.92, "asymmetry": 0.08, "isotope": "2H", "quadrupole_coupling_size_MHz": 0.202, "highest_NQR_line_MHz": 0.155}, "H5": {"Vzz_1e21_V_per_m2": 2.72, "asymmetry": 0.03, "isotope": "2H", "quadrupole_coupling_size_MHz": 0.188, "highest_NQR_line_MHz": 0.142}, "H6": {"Vzz_1e21_V_per_m2": 2.67, "asymmetry": 0.08, "isotope": "2H", "quadrupole_coupling_size_MHz": 0.185, "highest_NQR_line_MHz": 0.142}, "H7": {"Vzz_1e21_V_per_m2": 2.68, "asymmetry": 0.04, "isotope": "2H", "quadrupole_coupling_size_MHz": 0.186, "highest_NQR_line_MHz": 0.141}, "H8": {"Vzz_1e21_V_per_m2": 2.89, "asymmetry": 0.07, "isotope": "2H", "quadrupole_coupling_size_MHz": 0.2, "highest_NQR_line_MHz": 0.153}, "H9": {"Vzz_1e21_V_per_m2": 2.68, "asymmetry": 0.04, "isotope": "2H", "quadrupole_coupling_size_MHz": 0.185, "highest_NQR_line_MHz": 0.14}, "H10": {"Vzz_1e21_V_per_m2": 2.73, "asymmetry": 0.04, "isotope": "2H", "quadrupole_coupling_size_MHz": 0.189, "highest_NQR_line_MHz": 0.143}, "H11": {"Vzz_1e21_V_per_m2": 2.78, "asymmetry": 0.03, "isotope": "2H", "quadrupole_coupling_size_MHz": 0.192, "highest_NQR_line_MHz": 0.145}, "H12": {"Vzz_1e21_V_per_m2": 2.59, "asymmetry": 0.08, "isotope": "2H", "quadrupole_coupling_size_MHz": 0.179, "highest_NQR_line_MHz": 0.138}, "H13": {"Vzz_1e21_V_per_m2": 2.67, "asymmetry": 0.04, "isotope": "2H", "quadrupole_coupling_size_MHz": 0.184, "highest_NQR_line_MHz": 0.14}, "H14": {"Vzz_1e21_V_per_m2": 2.63, "asymmetry": 0.1, "isotope": "2H", "quadrupole_coupling_size_MHz": 0.181, "highest_NQR_line_MHz": 0.14}, "C1": {"Vzz_1e21_V_per_m2": 3.02, "asymmetry": 0.12}, "C2": {"Vzz_1e21_V_per_m2": 2.68, "asymmetry": 0.39}, "C3": {"Vzz_1e21_V_per_m2": 2.77, "asymmetry": 0.15}, "C4": {"Vzz_1e21_V_per_m2": 2.5, "asymmetry": 0.47}, "C5": {"Vzz_1e21_V_per_m2": 2.82, "asymmetry": 0.09}, "C6": {"Vzz_1e21_V_per_m2": 4.59, "asymmetry": 0.27}, "C7": {"Vzz_1e21_V_per_m2": 2.93, "asymmetry": 0.22}, "C8": {"Vzz_1e21_V_per_m2": 1.85, "asymmetry": 0.21}, "C9": {"Vzz_1e21_V_per_m2": 1.01, "asymmetry": 0.67}, "C10": {"Vzz_1e21_V_per_m2": -0.69, "asymmetry": 0.95}, "C11": {"Vzz_1e21_V_per_m2": 4.72, "asymmetry": 0.09}, "O": {"Vzz_1e21_V_per_m2": -18.1, "asymmetry": 0.7, "isotope": "17O", "quadrupole_coupling_size_MHz": 11.2, "highest_NQR_line_MHz": 3.12}, "Cl1": {"Vzz_1e21_V_per_m2": 20.7, "asymmetry": 0.14, "Vzz_axis": "towards a neighbouring Sn", "isotope": "35Cl", "quadrupole_coupling_size_MHz": 40.8, "highest_NQR_line_MHz": 20.5}, "Cl2": {"Vzz_1e21_V_per_m2": 16.7, "asymmetry": 0.05, "Vzz_axis": "towards a neighbouring Sn", "isotope": "35Cl", "quadrupole_coupling_size_MHz": 32.9, "highest_NQR_line_MHz": 16.5}, "Cl3": {"Vzz_1e21_V_per_m2": 20.1, "asymmetry": 0.11, "Vzz_axis": "towards a neighbouring Sn", "isotope": "35Cl", "quadrupole_coupling_size_MHz": 39.6, "highest_NQR_line_MHz": 19.9}}}, "structure": {"cell": {"a": 7.131, "b": 7.202, "c": 13.578, "alpha": 99.76, "beta": 91.9, "gamma": 105.97}, "sites": [["Sn", "2i", 0.2058, 0.0792, 0.1614], ["H", "2i", 0.0606, 0.4771, 0.7139], ["H", "2i", 0.0994, 0.2707, 0.365], ["H", "2i", 0.1717, 0.1906, 0.6507], ["H", "2i", 0.2712, 0.9752, 0.5959], ["H", "2i", 0.2657, 0.2962, 0.0211], ["H", "2i", 0.3405, 0.3885, 0.4198], ["H", "2i", 0.3223, 0.3262, 0.8207], ["H", "2i", 0.3789, 0.6903, 0.5324], ["H", "2i", 0.3476, 0.6904, 0.8638], ["H", "2i", 0.3607, 0.5735, 0.9644], ["H", "2i", 0.3862, 0.1113, -0.0027], ["H", "2i", 0.4164, 0.5405, 0.6925], ["H", "2i", 0.4305, 0.6198, 0.1364], ["H", "2i", 0.4863, 0.6648, 0.3205], ["C", "2i", 0.0096, 0.6213, 0.3551], ["C", "2i", 0.0358, 0.9151, 0.4798], ["C", "2i", 0.0528, 0.2162, 0.6086], ["C", "2i", 0.1638, 0.5829, 0.406], ["C", "2i", 0.1947, 0.8782, 0.5282], ["C", "2i", 0.223, 0.4011, 0.3697], ["C", "2i", 0.2567, 0.715, 0.492], ["C", "2i", 0.3667, 0.2297, 0.0543], ["C", "2i", 0.4408, 0.621, 0.9015], ["C", "2i", 0.4625, 0.441, 0.8309], ["C", "2i", 0.4836, 0.5257, 0.2724], ["O", "2i", 0.2868, 0.3963, 0.2691], ["Cl", "2i", 0.1124, 0.9129, 0.8007], ["Cl", "2i", 0.0938, 0.7426, 0.0747], ["Cl", "2i", 0.3959, 0.0158, 0.2901]], "relaxed_in": "r²SCAN+rVV10", "starting_structure": "a measured one from the Crystallography Open Database"}, "ground_state": {"method": "r²SCAN+rVV10", "program": "dft", "energy_above_hull_meV_per_atom": 128, "magnetic_order": "none"}, "notes_on_the_results": {"notes": ["By Löwdin's projections, Cl1's p orbital along the axis of Vzz holds 1.57 electrons, and the two across it 1.93 each on average; Cl2's p orbital along the axis of Vzz holds 1.62 electrons, and the two across it 1.93 each on average; Cl3's p orbital along the axis of Vzz holds 1.58 electrons, and the two across it 1.93 each on average. These counts move charge from anions to cations, so they compare only between sites with like neighbours, and to about 0.03 electron. In our tests such counts followed large changes of a gradient, but not always those of about 10%.", "Where the asymmetry is near 1, Vzz's sign and axis say little.", "The remaining notes are on the crystal's structure and ground state.", "Its volume ends 7% smaller than in the measured structure from which it began. The calculation leaves out thermal and zero-point expansion."]}, "run_times": {"this_property": ["r²SCAN+rVV10 single point with electric field gradients (60 atoms, 72 k-points): 34 s on 16 vCPUs (AMD EPYC).", "r²SCAN+rVV10 single point (60 atoms, 72 k-points): 48 s on 16 vCPUs (AMD EPYC).", "Together these used 22 vCPU-minutes."]}}